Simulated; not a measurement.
{"formula": "Cs3Li2CeBr8", "space_group": "P-3m1", "property": "refractive index and optical absorption", "method": {"name": "r²SCAN+U by independent particles, moved to HSE06's gap, without excitons, local fields, phonons or spin–orbit coupling", "program": "dft", "known_error": "We have no test on magnets, and in our tests on 54 other crystals with direct gaps over 1.2 eV, it missed the refractive index measured below the gap by 3% on average."}, "notes": ["In a magnet one shift for all transitions is crude, and those within an ion's own shell, which colour many such crystals, are missing. r²SCAN+U misplaces the f levels of Ce, so the transitions from or to them are unreliable.", "Spin–orbit coupling, which is left out, splits a partly filled f shell, and may change the gap and this spectrum markedly.", "The onsets share the error of HSE06's gap. We have no test on such magnets, and in our tests on 44 magnetic insulators of 3d metals HSE06 missed the measured gap by 0.7 eV on average.", "The remaining notes are on the crystal's structure and ground state.", "In our tests on UO₂, CeO₂ and CeF₃, the gap in r²SCAN+U was about 1 to 3 eV too narrow (against the measured gaps in Chen and Kaltsoyannis, J. Phys. Chem. C 126, 11426, 2022; Lukens et al., Chemical Science, 2023; and Itoh et al., Journal of Luminescence, 2009).", "r²SCAN+U can choose the wrong magnetic order, or give one to a crystal that really has none."], "caution": "Some of these results are doubtful; see the notes after them.", "structure": {"cell": {"a": 7.889, "c": 10.168}, "sites": [["Cs", "1a", 0, 0, 0], ["Cs", "2d", "1/3", "2/3", 0.3611], ["Li", "2d", "1/3", "2/3", 0.799], ["Ce", "1b", 0, 0, 0.5], ["Br", "2d", "1/3", "2/3", 0.0291], ["Br", "6i", 0.169, 0.831, 0.6714]], "relaxed_in": "r²SCAN+U (U = 1 eV on Ce)", "starting_structure": "a calculated one from the Alexandria database"}, "values": {"refractive_index_at_long_wavelengths": 1.62, "electronic_permittivity": 2.62, "refractive_index_at_589_nm": 1.64, "refractive_index_at_589_nm_by_polarisation": {"across c": 1.63, "along c": 1.65}, "birefringence_at_long_wavelengths": 0.018, "birefringence_at_589_nm": 0.019, "abbe_number": 44, "onset_of_direct_absorption_at_1_per_μm_eV": 5.16, "onset_above_band_gap_eV": 1.03, "onset_of_direct_absorption_at_10_per_μm_eV": 6.53, "direct_absorption_at_589_nm_per_μm": 0, "efficiency_of_an_ideal_solar_cell_0.5_μm_thick_by_direct_absorption_percent": 0.0}, "ground_state": {"method": "r²SCAN+U", "program": "dft", "energy_above_hull_meV_per_atom": 61, "magnetic_order": "ferromagnetic", "kind_of_order_is_decided_in_this_method": false}, "notes_on_the_results": {"notes": ["Every transition is moved up by 2.01 eV, which makes the least direct gap 4.14 eV, as in HSE06. That is also its band gap, to within 0.02 eV.", "The transition across r²SCAN+U's least direct gap, at M, is forbidden or nearly so: its Kane energy 2|p|²/m is under 0.01 eV. The first transition at that point whose mean Kane energy is 1 eV or more lies 3.06 eV higher.", "Direct absorption that is under 1 per μm, but can still matter in a thick piece, begins at the least direct gap of 4.14 eV.", "Some polarisation reaches 1 per μm at 4.86 eV, but from 4.91 to 5.15 eV none does, and only at 5.16 eV do they all. By axis, it is first reached at 5.16 eV across c and 4.86 eV along c. In between, the strongest absorption falls back to 0.00 per μm, at 5.01 eV.", "Up to 11 eV, the mean ε₂, smoothed by 0.1 eV, has peaks of 0.64 at 6.6 eV, 2.5 at 7.8 eV and 4.3 at 9.8 eV.", "A weaker band lies below the main absorption, and the onset at 1 per μm may be either's.", "The remaining notes are on the crystal's structure and ground state.", "The magnetic order is undecided, since the lowest states are too close to rank with confidence. The spins lie 7.9 Å or more apart and hardly couple, so they would be paramagnetic at all but the lowest temperatures."]}, "run_times": {"this_property": ["HSE06 single point with band energies (14 atoms, 18 k-points, bands at 2 k-points, spin-polarised): 6.9 min on 16 vCPUs (Intel Xeon).", "r²SCAN+U single point with independent-particle optics, 2 runs (14 atoms, 144 k-points, spin-polarised): 28 s (1 k-point for the optics, 43 empty bands) and 6.1 min (104 empty bands, k·p interpolation between the k-points) on 16 vCPUs (AMD EPYC).", "Together these used 3.6 vCPU-hours."]}}